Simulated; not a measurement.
{"property": "XPS core-level shifts at a defect", "host": "monoclinic HfO₂", "formula": "HfO2", "space_group": "P2_1/c", "defect": "N on a site of O next to Nb on a site of Hf", "symbol": "N_O–Nb_Hf(0)", "charge": 0, "series": ["Core-level shifts of Nb in monoclinic HfO₂", "Core-level shifts of N in monoclinic HfO₂", "Core-level shifts of the host's atoms around a guest on a site of O next to Nb on a site of Hf in monoclinic HfO₂"], "method": "Every value is calculated by DFT, and not measured, in the plane-wave PAW program VASP 6.6.1. The cell has 144 sites, on a lattice from r²SCAN in our DFT code, with one mean-value k-point, a cutoff of 410 eV and the PAW files Hf_sv_GW, N, Nb_sv and O. The start is the lowest state of this charge in an earlier search of many sites, shapes and spins, in r²SCAN and HSE06. Its relaxation is in the meta-GGA r²SCAN, as a closed shell. That state's bonds, charges and core levels are used to choose at most three atoms, within 5.5 Å of the defect. On that structure, r²SCAN, the screened hybrid HSE06 and the GGA PBEsol give each one's binding energy as the difference of two total energies (ΔSCF), without and with a whole core hole. Its electron leaves the cell, the valence electrons relax, and the atoms and the other core electrons are held. The hole has no spin, and there is no spin–orbit coupling. Such an energy holds a constant of the PAW file, so only its shift is given, from a reference in the same supercell. Our own code aligns each cell with the perfect one by its far atoms' core levels, and takes out the potential of a charged defect's images, as Kumagai and Oba's point charges (Phys. Rev. B 89, 195205) in the crystal's calculated static permittivity. Bader charges are from critic2, with the smooth valence density summed in the whole density's basins, so they can differ from all-electron ones. The warm-ups start from neutral atoms' density, which in a charged cell draws a harmless warning from VASP's mixer (BRMIX).", "definitions": "A positive shift is to a higher binding energy. It's that between two peaks of one sample, with one Fermi level, in the limit of few defects. A defect that moves the Fermi level also moves all the peaks together, which isn't counted. A charged defect's own potential is counted, with no screening by free carriers or by a nearby defect of the other sign. The initial-state part is from the Kohn–Sham core level in the ground state, and the screening part is the rest, which is negative where the electrons screen the hole better than at the reference. The final state is the one that an SCF with a closed shell reached, and there are no satellites, widths or intensities. Few atoms lie beside a dilute defect, so a shift doesn't show that its peak could be seen. A small v is a vacancy.", "lab_check": "This method missed its lab check, whose mark was a mean miss of 25%. On 36 shifts of a host's atom with one or two known bonds changed, r²SCAN's mean miss was 0.63 eV, or 56% of the measured shifts' mean size (59% in HSE06 and 52% in PBEsol). Of the 34 that were measured at 0.3 eV or more, it gave 33 the right sign and 1 almost no shift, but it gave the smaller shift of Si–H in silicon the wrong sign. All are lines of O, C, Si, Ge or As, so no metal's line was checked, and none was measured at a lone defect in a bulk crystal. They are of the same bond at a surface, at an interface or in a film, where its strain, screening and charge differ. Our shift was too large in 13 of the 14 where our defect was charged (mostly O–H), and too small in 15 of the 22 where it was neutral. On 6 shifts between two forms of a guest, mostly in heavily doped or implanted samples, r²SCAN's mean miss was 2.55 eV (89%), with every sign right. Most of that miss is from two shifts in SiO₂ between forms of opposite charge, which it made about 2.5 times too large.", "known_error": "In our tests in r²SCAN, a cell about twice as large moved 35 shifts at 16 charged defects by a mean 0.02 eV (1.5% of their mean size) and at most 0.08, and 12 shifts at 6 neutral ones by a mean 0.04 eV (6%) and at most 0.15, at a deep defect in silicon. A cutoff of 600 eV with harder PAW files for the light elements moved 20 shifts by a mean 0.01 eV (0.7%). Like atoms' core levels in the perfect cells differ by up to 0.04 eV, and mostly by under 0.01, so a shift of under 0.1 eV means little. Searching 61 defects again, with three times the random moves, found a lower state at 7 of their 183 stable charges (4%).", "notes": ["In our tests on a few gas molecules, this PAW file for Hf, with its frozen core, made Hf 4f shifts from the HfO₂ molecule's line about 0.3 eV (19%) larger than all-electron ΔSCF's in PySCF."], "lines": [{"line": "Nb 3d", "atom": "Nb1", "which": "the defect's own Nb", "neighbours_in_r²SCAN": "1 N at 1.94 Å and 6 O at 1.98 to 2.24 Å", "Bader_charge_in_r²SCAN_e": 2.72, "against": "the line of Nb_Hf(+1) in the same crystal", "shift_eV": {"r²SCAN": -0.98, "HSE06": -1.06, "PBEsol": -0.91}, "agreement_between_methods": "The three methods agree on the sign. They span 0.15 eV, or 15% of their mean size.", "parts_in_r²SCAN_eV": {"initial_state": -0.88, "screening": -0.1}, "alignment_and_images_included_in_r²SCAN_eV": -0.18, "reference_sites_in_r²SCAN": [{"neighbours": "7 O at 1.93 to 2.24 Å", "Bader_charge_e": 2.83}]}, {"line": "N 1s", "atom": "N2", "which": "the defect's own N", "neighbours_in_r²SCAN": "1 Nb at 1.94 Å and 3 Hf at 2.19 to 2.27 Å", "Bader_charge_in_r²SCAN_e": -1.57, "against": "the line of N_O(-1) in the same crystal", "shift_eV": {"r²SCAN": 0.76, "HSE06": 0.79, "PBEsol": 0.72}, "agreement_between_methods": "The three methods agree on the sign. They span 0.07 eV, or 9% of their mean size.", "parts_in_r²SCAN_eV": {"initial_state": 0.93, "screening": -0.17}, "alignment_and_images_included_in_r²SCAN_eV": 0.19, "reference_sites_in_r²SCAN": [{"neighbours": "4 Hf at 2.10 to 2.17 Å and 4 O at 2.57 to 2.70 Å", "Bader_charge_e": -1.7}]}, {"line": "Hf 4f", "atom": "Hf6", "which": "the Hf whose bonds the defect changes most, or one of several such, which is on or near a site of its own, 2.2 Å from the nearest part of the defect", "neighbours_in_r²SCAN": "6 O at 2.04 to 2.25 Å and 1 N at 2.19 Å", "Bader_charge_in_r²SCAN_e": 2.61, "against": "the line of Hf in the perfect crystal", "shift_eV": {"r²SCAN": -0.29, "HSE06": -0.3, "PBEsol": -0.27}, "agreement_between_methods": "The three methods agree on the sign. They span 0.03 eV, or 10% of their mean size.", "parts_in_r²SCAN_eV": {"initial_state": -0.18, "screening": -0.11}, "alignment_and_images_included_in_r²SCAN_eV": 0.01, "reference_sites_in_r²SCAN": [{"neighbours": "7 O at 2.04 to 2.25 Å", "Bader_charge_e": 2.65}]}], "structure_in_r²SCAN": {"shape": "One Nb lies on a 7-fold site of Hf, with 1 N at 1.94 Å and 6 O at 1.98 to 2.24 Å. One N lies on a 4-fold site of O, with 1 Nb at 1.94 Å, 3 Hf at 2.19 to 2.27 Å and 6 O at 2.57 to 2.83 Å. Those two atoms are 1.94 Å apart. The site of O that holds N is of kind 1 of 2, which has 4 Hf at 2.14 to 2.25 Å in the perfect crystal.", "largest_force_eV_per_Å": 0.02, "triplet_above_the_closed_shell_at_this_structure_and_k_point_eV": 3.62, "nearest_and_most_shifted_atoms": {"columns": "atom, x, y and z (Å from the defect's middle), Bader charge (e), and initial-state shift (eV; Hf 4f, N 1s, Nb 3d and O 1s) from its own site in the perfect crystal, or for one of the defect's own atoms from its reference", "rows": ["Nb1 0.288 0.675 0.636 +2.72 -0.88", "N2 -0.287 -0.674 -0.636 -1.57 +0.93", "O3 1.458 2.138 -0.001 -1.25 +0.43", "O4 1.973 -0.346 0.976 -1.25 +0.34", "O5 -1.224 1.774 1.629 -1.32 +0.21", "Hf6 -1.880 -1.853 0.290 +2.61 -0.18", "O7 1.031 1.338 2.595 -1.27 +0.02", "O8 -0.836 1.814 -0.932 -1.32 +0.09", "O9 -0.758 -0.821 1.943 -1.33 +0.05", "Hf10 -1.456 0.279 -2.307 +2.62 -0.15", "Hf11 0.724 -2.287 -1.879 +2.63 -0.08", "O12 -2.650 -1.222 -1.607 -1.29 -0.04", "O13 0.097 -0.842 -3.320 -1.35 -0.01", "O14 -0.828 -3.436 -0.912 -1.35 -0.01", "O15 1.494 -2.970 0.006 -1.29 +0.00", "O16 2.474 -1.235 -1.621 -1.29 -0.01", "Hf17 3.202 3.295 0.287 +2.65 +0.12", "O18 -3.618 -2.972 -0.003 -1.29 -0.10"]}, "references": {"N_O(-1)": "One N lies on a 4-fold site of O, with 4 Hf at 2.10 to 2.17 Å and 4 O at 2.57 to 2.70 Å. The site of O that holds N is of kind 1 of 2, which has 4 Hf at 2.14 to 2.25 Å in the perfect crystal.", "Nb_Hf(+1)": "One Nb lies on a 7-fold site of Hf, with 7 O at 1.93 to 2.24 Å."}, "primitive_cell_Å": ["5.1136 0.0000 -0.0068", "0.0000 5.1816 0.0000", "-0.8647 0.0000 5.2237"], "supercell_matrix": [[-1, 2, -1], [1, 2, 1], [2, -1, -1]], "nearest_image_Å": 12.4}, "run_times": ["r²SCAN relaxation in VASP, with core levels and a triplet's single point, 3 runs (144 atoms): 472 to 909 s each on 16 vCPUs (AMD EPYC, Intel Xeon).", "r²SCAN relaxation of the perfect cell in VASP, with core levels and Bader charges (144 atoms): 341 s on 16 vCPUs (AMD EPYC).", "r²SCAN single point in VASP, and its Bader charges in critic2, 4 runs (144 atoms): 223 to 479 s each on 16 vCPUs (AMD EPYC, Intel Xeon).", "r²SCAN single points without a core hole and with each, in VASP, from a semilocal warm-up, 5 runs (144 atoms): 404 to 2,391 s each on 16 vCPUs (AMD EPYC, Intel Xeon).", "HSE06 single point without a core hole, in VASP, from a semilocal warm-up, 4 runs (144 atoms): 1,096 to 2,137 s each on 16 vCPUs (AMD EPYC, Intel Xeon).", "HSE06 single point with a core hole, in VASP, from a semilocal warm-up, 8 runs (144 atoms): 1,254 to 2,490 s each on 16 vCPUs (AMD EPYC, Intel Xeon).", "PBEsol single points without a core hole and with each, in VASP, from a semilocal warm-up, 5 runs (144 atoms): 357 to 549 s each on 16 vCPUs (AMD EPYC).", "PBEsol single point without a core hole, in VASP, from a semilocal warm-up (144 atoms): 222 s on 16 vCPUs (AMD EPYC)."]}